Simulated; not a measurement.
{"formula": "Hg2MoO4", "space_group": "C2/c", "property": "orbital make-up of the electronic states", "method": {"name": "r²SCAN+rVV10, with Löwdin's projections of the states", "program": "our DFT code", "known_error": "In our tests on 61 crystals, our DFT code and VASP agreed within 0.05 eV on a centre and 1 point on a share nine times in ten, but another choice of orbitals often changes a share by 10 to 60% of itself, and typically moves a centre by 0.1 eV, or by 0.3 for an early metal's d and 0.7 for a metal's p."}, "notes": ["Our DFT code projects the states on free atoms' orbitals, made orthogonal by Löwdin's method, and our own script averages over energy, so counts and shares are approximate.", "A shell's centre is the mean energy of the middle 80% of its filled states, over all its element's atoms, and its marks are the means around their 10% and 90% points. Its count includes its share of the bonds, so a formally empty shell has one too.", "What a shell has below the lowest energy that is counted, as in the 2s bands of N, O and F, is left out, so its count can be short.", "Energies are from the valence-band top, and states are counted down to −12 eV, or −17 for Hg 5d. A shell may have gaps between its marks, so its centre is a mean and needn't be a level. Weight in a distant band can pull a mark far out, and the centre too.", "The shares of the highest filled and the lowest empty state are means over any states that are degenerate with them. Those within 0.3 eV can differ, since a flatter band nearby can outweigh that state.", "These states are calculated without spin–orbit coupling, which would split Hg 5d.", "The remaining notes are on the crystal's structure and ground state.", "The gap in r²SCAN+rVV10 is typically 20 to 30% too narrow, by our tests."], "caution": "Some of these results are doubtful; see the notes after them.", "values": {"filled_shells": {"Hg 5d": {"electrons_per_atom": 9.9, "centre_eV": -5.58, "lower_mark_eV": -6.8, "upper_mark_eV": -3.9}, "Mo 4d": {"electrons_per_atom": 3.4, "centre_eV": -4.69, "lower_mark_eV": -6.5, "upper_mark_eV": -2.9}, "O 2p": {"electrons_per_atom": 4.9, "centre_eV": -3.14, "lower_mark_eV": -6.1, "upper_mark_eV": -1.3}}, "shares_within_0.3_eV_of_the_valence_band_top_percent": {"O 2p": 34, "Hg 5d": 4, "Mo 4d": 3, "the rest": 58}, "shares_within_0.3_eV_of_the_conduction_band_bottom_percent": {"Mo 4d": 32, "O 2p": 12, "Hg 5d": 3, "the rest": 53}, "shares_of_the_highest_filled_state_percent": {"O 2p": 38, "Hg 5d": 4, "Mo 4d": 2, "the rest": 56}, "shares_of_the_lowest_empty_state_percent": {"Mo 4d": 28, "O 2p": 10, "Hg 5d": 2, "the rest": 60}}, "structure": {"cell": {"a": 8.694, "b": 11.555, "c": 4.885, "beta": 114.48}, "sites": [["Hg", "8f", 0.1403, 0.1075, 0.4822], ["Mo", "4e", 0, 0.6016, 0.25], ["O", "8f", 0.1345, 0.451, 0.1444], ["O", "8f", 0.1433, 0.305, 0.6983]], "relaxed_in": "r²SCAN+rVV10", "starting_structure": "a calculated one from the Materials Project"}, "ground_state": {"method": "r²SCAN+rVV10", "program": "our DFT code", "energy_above_hull_meV_per_atom": 0, "magnetic_order": "none"}, "notes_on_the_results": {"notes": ["The rest of the states lies in shells that aren't named, such as most elements' outer s, or in no orbital, as between the atoms. At the valence-band top and conduction-band bottom it is so large that the named shells are a poor description. Most metals' empty p shells aren't projected on, so their neighbours' counts and shares take in part of that weight."]}, "run_times": {"this_property": ["Our DFT code, r²SCAN+rVV10 single point with density of states (14 atoms, 96 k-points, 1,053-point k-mesh for the density of states): 25 s on 16 vCPUs (AMD EPYC)."]}}